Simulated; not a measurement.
{"formula": "Sr2Au3SnGe4", "space_group": "P-4m2", "property": "Bader charges", "method": {"name": "r²SCAN, with Bader's analysis of the density", "program": "our DFT code", "known_error": "In our tests on over 100 crystals, our DFT code's and VASP's mean charges of an element differed by 0.01 e in the median, and by about 0.3 e at most, in perchlorates, where our DFT code's match a calculation with all the electrons."}, "notes": ["Sites are numbered by element in the order of the structure's list, and are given only where an element's atoms differ by 0.05 e or more.", "A Bader charge is not an oxidation state: in a salt it's usually smaller, and in an alloy it also counts how the atoms share the space.", "Our own script averages the atoms' charges, and gives any maximum of the density on a bond between two like atoms of a non-metal or metalloid to those atoms.", "Electrons between the atoms, as in an electride, count as an atom's unless the density has a maximum there.", "The values leave out spin–orbit coupling."], "values": {"mean_charges_e": {"Sr": 1.45, "Au": -0.93, "Sn": 0.18, "Ge": -0.07}, "charges_of_unlike_sites_e": {"Au1": -0.82, "Au2": -0.99, "Ge1": 0.08, "Ge2": 0.11, "Ge3": -0.23}, "mean_basin_volumes_Å3": {"Sr": 19.4, "Au": 26.4, "Sn": 24.5, "Ge": 20.6}}, "structure": {"cell": {"a": 4.552, "c": 10.855}, "sites": [["Sr", "2g", 0, 0.5, 0.2622], ["Au", "1a", 0, 0, 0], ["Au", "2g", 0, 0.5, 0.6238], ["Sn", "1b", 0.5, 0.5, 0], ["Ge", "1c", 0.5, 0.5, 0.5], ["Ge", "1d", 0, 0, 0.5], ["Ge", "2g", 0, 0.5, 0.8564]], "relaxed_in": "r²SCAN", "starting_structure": "a calculated one from the Alexandria database"}, "ground_state": {"method": "r²SCAN", "program": "our DFT code", "energy_above_hull_meV_per_atom": 60, "magnetic_order": "none"}, "run_times": {"this_property": ["Our DFT code, r²SCAN single point with Bader charges (10 atoms, 384 k-points): 41 s on 4 vCPUs (AMD EPYC)."]}}